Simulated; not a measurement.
{"step": "CH2CCHCH* → CH2CCHC* + H*", "face": "PtSi(011)", "about": "Part of a network of reactions for the thermal atomic layer deposition of PtSi on itself. The slab was cut from the crystal at rev-vdW-DF2's lattice (a = 5.657, b = 3.626, c = 5.967 Å), and is 8.2 Å thick, with its lowest 50% of atoms held and Si outermost. In rev-vdW-DF2 it had the lowest surface energy of 37 endings of 9 low-index faces that aren't polar, each in its smallest cell, at chemical potentials midway between those of the film's equilibria with its two neighbouring solids. In rev-vdW-DF2's tests of this slab with Cl, CO and an adatom, a finer k-mesh than the energies' moved an energy of adsorption by up to 0.02 eV (1.4%), and more held layers by 0.11 eV (9.7%), where the percentages are of those energies' mean size.", "method": "Plane-wave PAW DFT in our DFT code. rev-vdW-DF2 made the structures and vibrations, from starts that learned potentials proposed, and r²SCAN+rVV10, optB88-vdW and RPBE are single points on those structures. optB88-vdW is close kin to rev-vdW-DF2, so their agreement shows little, and RPBE has no dispersion, so it binds large fragments too weakly. A star marks what is adsorbed. Each fragment is alone in its cell on a clean face, where a film that grows is crowded and rough. Energies are electronic, with no zero-point energy unless they say so. The slab is Pt48Si48, with its lowest 48 atoms held, in a cell of 1.58 nm² by 25 Å, with a dipole correction. Its k-mesh is 2×2 shifted for structures and 2×2 shifted for energies, which are extrapolated from a Gaussian smearing of 0.2 eV. Each energy had a search for lower electronic states. rev-vdW-DF2's also tested for a magnet, and the other methods have spin only where it found one. Wavenumbers are with the slab held still, so by the reduced mass the stretch of a bond to one of its atoms is too low, by up to about half where that atom is much the lighter. Reactants and products are each at their lowest found, and apart, from runs that aren't among those timed here. Atoms count as bonded within 1.22 times the sum of their covalent radii plus 0.1 Å, and hollows of different stacking aren't told apart.", "search": "The learned potential PET-MAD began 18 scans and 40 guesses with the bonds half made, and refined the lowest, which it also tried at 24 other places. Another learned potential climbed from 32 copies of the lowest tops. DFT tried 3 of the lowest paths, and a lower one may exist. Moves between sites and conformers are taken to be faster than the step. One calculator jumped between all these structures, which is the likely cause of any warning on its trajectory's energy.", "known_errors": ["Against 15 barriers of small molecules on Ru, Rh, Ir and NiAl, derived from measurements (three are those of functionals that match molecular beams, one of them RPBE), the mean absolute error was 0.41 eV (46% of the mean size) in rev-vdW-DF2, 0.50 (55%) in r²SCAN+rVV10, 0.35 (39%) in optB88-vdW and 0.16 (18%) in RPBE. On average rev-vdW-DF2 put the 7 from the gas 0.56 eV (77%) too low, the 5 splittings on the surface 0.29 eV (31%) too low and the 3 recombinations 0.28 eV (22%) too high. In rev-vdW-DF2, 29 differences between them of over 0.2 eV (0.87 on average) were 58% off, and 86% had the right sign. So rev-vdW-DF2 missed our pass mark (0.2 eV and 25%, with differences under 50% off and 85% right in sign). RPBE met it. Trends between faces are barely tested. No measured case had a halogen, a precursor or a large ligand, or was on Mo or a silicide.", "A random 162 steps were searched again on PET-MAD alone, about three times as hard and from another seed. In rev-vdW-DF2 its top was over 0.1 eV lower (about 14% of a typical barrier) in 24, and that much higher in 11. Only 10 of the lower ones were converged saddles that lead to the products, and those were at most 0.5 eV lower.", "As a test of the program alone, VASP made r²SCAN+rVV10 single points on the same structures for 1099 steps of smaller fragments without spin. Its barriers differed from our DFT code's by a mean 0.004 eV (0.6% of their mean size), and by at most 0.03."], "outcome": "The top is a saddle that was converged on DFT's forces, with a negative curvature along its mode. DFT relaxations from its two sides gave the structures before and after it. Those could stop at 0.05 eV/Å, so either may be a shelf and no true minimum.", "top_above_the_reactants_eV": {"rev-vdW-DF2": 2.3, "r²SCAN+rVV10": 2.42, "optB88-vdW": 2.39, "RPBE": 2.48, "range": "0.18 eV, 8% of their mean size (0.12 eV without RPBE)"}, "reaction_energy_eV": {"rev-vdW-DF2": 1.14, "r²SCAN+rVV10": 1.11, "optB88-vdW": 1.2, "RPBE": 1.23, "range": "0.12 eV, 10% of their mean size (0.09 eV without RPBE)", "signs": "agree"}, "rates": {"about": "By transition-state theory, at kT/h over the highest in free energy of the top and the two sides, with no tunnelling, diffusion or count of equivalent paths. Where two fragments meet, a constant is per site, and is to be multiplied by both coverages. The adsorbate's atoms vibrate harmonically on a rigid slab, with imaginary modes and those under 50 cm⁻¹ raised to that, which understates the entropy of what is loosely bound.", "°C": [200, 300, 400], "forward": {"rev-vdW-DF2_zero_point_change_to_the_top_eV": -0.16, "rev-vdW-DF2_prefactor_over_the_top_at_300_°C_per_s": "6.8e+12", "log10_rate_constant_per_s": {"rev-vdW-DF2": [-10.0, -5.9, -3.1], "r²SCAN+rVV10": [-11.3, -7.0, -4.0], "optB88-vdW": [-11.0, -6.8, -3.8], "RPBE": [-11.9, -7.5, -4.4], "range": [1.9, 1.6, 1.3], "range_without_RPBE": [1.3, 1.1, 0.9]}}, "backward": {"rev-vdW-DF2_zero_point_change_to_the_top_eV": -0.05, "rev-vdW-DF2_prefactor_over_the_top_at_300_°C_per_s": "7.9e+12", "log10_rate_constant_per_s": {"rev-vdW-DF2": [1.0, 3.2, 4.6], "r²SCAN+rVV10": [-0.6, 1.8, 3.5], "optB88-vdW": [0.6, 2.8, 4.3], "RPBE": [0.0, 2.3, 3.9], "range": [1.6, 1.4, 1.1], "range_without_RPBE": [1.6, 1.4, 1.1]}}}, "in_rev-vdW-DF2": {"apart": {"CH2CCHCH*": "C to 1 Si (×2)", "CH2CCHC*": "C to 1 Pt and 1 Si; C to 1 Si", "H*": "H to 1 Si"}, "along_the_path": {"before": {"eV_against_the_top_on_the_structures_mesh": -1.32, "parting_C1–H2_Å": 1.1, "bonded": "C to 1 Si (×2)"}, "top": {"eV_against_the_top_on_the_structures_mesh": 0.0, "parting_C1–H2_Å": 1.74, "bonded": "C to 1 Pt and 1 Si; H to 1 Pt; C to 1 Si"}, "after": {"eV_against_the_top_on_the_structures_mesh": -0.19, "parting_C1–H2_Å": 2.43, "bonded": "C to 1 Pt and 1 Si; H to 1 Pt; C to 1 Si"}}, "at_the_top": {"bonds_to_the_slab_Å": {"C1–Si(s)": [1.82], "C1–Pt(s)": [2.29], "H2–Pt(s)": [1.65], "C5–Si(s)": [1.9]}, "own_bonds_Å": {"C1–C3": 1.36, "C3–H4": 1.1, "C3–C5": 1.46, "C5–C6": 1.35, "C6–H7": 1.09, "C6–H8": 1.09}, "bader_charge_e": -1.3, "bader_charges_e": {"C1": -0.84, "H2": 0.03, "C3": 0.02, "H4": 0.07, "C5": -0.63, "C6": -0.03, "H7": 0.04, "H8": 0.05}, "work_function_eV": {"clean": 5.07, "with_it": 4.61}, "d_band_centre_of_the_bonded_atoms_when_clean_eV": -3.52, "largest_move_of_a_slab_atom_Å": 0.18, "wavenumbers_cm-1": "740i 70 151 192 275 297 428 480 499 517 616 718 811 925 944 1150 1185 1388 1492 1575 1887 3002 3024 3111", "structure_Å": "C1 0.00 0.00 1.22; H2 -1.65 -0.24 0.72; C3 0.25 -1.01 2.10; H4 0.93 -0.80 2.93; C5 -0.10 -2.40 1.82; C6 -0.18 -3.38 2.75; H7 -0.12 -3.17 3.82; H8 -0.32 -4.42 2.45; Pt(s) -1.00 -0.47 -0.78; Si(s) 1.03 0.84 -0.01; Si(s) -0.21 -2.67 -0.06"}}, "run_times": ["a search for a fragment's poses with the learned potential PET-MAD (104 atoms): 559 s on 16 vCPUs (AMD EPYC).", "a search for a step's saddles with the learned potential PET-MAD (104 atoms): 1,278 s on 16 vCPUs (AMD EPYC).", "rev-vdW-DF2 search for a saddle and its ends in our DFT code, with the learned potential PET-MAD choosing the steps (104 atoms): 1,034 s on 16 vCPUs (AMD EPYC).", "rev-vdW-DF2 relaxation of a slab in our DFT code (96 atoms): 43 s on 16 vCPUs (AMD EPYC).", "rev-vdW-DF2 single point on a slab in our DFT code, with a search for lower electronic states, 3 runs (96 to 104 atoms): 25 to 295 s each on 16 vCPUs (AMD EPYC).", "r²SCAN+rVV10 single point on a slab in our DFT code, with a search for lower electronic states, 2 runs (96 to 104 atoms): 137 to 208 s each on 16 vCPUs (AMD EPYC).", "optB88-vdW single point on a slab in our DFT code, with a search for lower electronic states, 2 runs (96 to 104 atoms): 42 to 54 s each on 16 vCPUs (AMD EPYC).", "RPBE single point on a slab in our DFT code, with a search for lower electronic states, 2 runs (96 to 104 atoms): 25 to 40 s each on 16 vCPUs (AMD EPYC).", "searches for saddles and their ends with a learned potential, and not DFT (104 atoms): 9 s on one shared H100.", "rev-vdW-DF2 force constants of an adsorbate by finite differences in our DFT code, 2 runs (104 atoms): 725 to 744 s each on 16 vCPUs (AMD EPYC)."]}